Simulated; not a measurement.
{"formula": "LaInIrO6", "space_group": "P-31c", "property": "magnetic ground state among collinear orders", "method": {"name": "r²SCAN", "program": "dft", "known_error": "On insulators without a U in our tests, it told rightly whether a magnet has a net moment or is an antiferromagnet in 124 of 135, missed measured ordered moments by 0.4 μB on average, and gave an order to 9 of 22 that really have none. Its competing phases and elements may have used one too. Put on one zero, their energies agreed within 0.13 meV per atom in nine of ten, but about one magnetic run in fifty ended in another state."}, "notes": ["The moments are spins alone, and a site's is that within a sphere whose radius is about 0.4 of its atom's shortest bond. That holds only a third to three quarters of a 4d or 5d ion's spin.", "The values with spin–orbit coupling rest on a further run, with no atom moved and the spins started along c. All the others leave it out.", "The magnetic orders were compared without spin–orbit coupling, which is strong on Ir, and can change which is lowest."], "caution": "Some of these results are doubtful; see the notes after them.", "values": {"magnetic_order": "antiferromagnetic", "net_moment_μB_per_formula_unit": 0.0, "site_moments_μB": {"Ir": [1.13, -1.13], "O": [0.16, -0.16]}, "with_spin_orbit": {"sizes_of_spin_moments_μB": {"Ir": 1.07, "O": 0.15}}, "without_it_on_the_same_k_points": {"sizes_of_spin_moments_μB": {"Ir": 1.13, "O": 0.16}}, "list_of_orders": [{"order": "the ground state's order (spins opposed in 2/3 of the Ir–Ir pairs at 5.41 Å and 1/3 at 5.96 Å)", "energy_meV_per_magnetic_atom": -45}, {"order": "spins opposed in 2/3 of the Ir–Ir pairs at 5.41 Å and half at 5.96 Å", "energy_meV_per_magnetic_atom": -44}, {"order": "spins opposed in 2/3 of the Ir–Ir pairs at 5.41 Å and 2/3 at 5.96 Å", "energy_meV_per_magnetic_atom": -42}, {"order": "spins opposed in none of the Ir–Ir pairs at 5.41 Å and all at 5.96 Å", "energy_meV_per_magnetic_atom": -12.3}, {"order": "parallel spins", "energy_meV_per_magnetic_atom": 0}]}, "structure": {"cell": {"a": 5.408, "c": 10.142}, "sites": [["La", "2b", 0, 0, 0], ["In", "2c", "1/3", "2/3", 0.25], ["Ir", "2d", "2/3", "1/3", 0.25], ["O", "12i", 0.0323, 0.3807, 0.6421]], "relaxed_in": "r²SCAN", "starting_structure": "a calculated one from the Alexandria database"}, "ground_state": {"method": "r²SCAN", "program": "dft", "energy_above_hull_meV_per_atom": 42}, "notes_on_the_results": {"notes": ["By their coarse meshes of k-points, the list's energies can be several meV off.", "The magnetic order is undecided, since the states that were compared may fill their orbitals differently. The values are for the one that ends lowest. Spins are opposed in 2/3 of the Ir–Ir pairs at 5.41 Å and in 1/3 at 5.96 Å. The spins form (100) layers 1.6 to 3.1 Å apart, two up and two down.", "This is the lowest state found from seven collinear starts. The list's distances and energies, per Ir, are from rougher runs with fewer k-points, on the structure relaxed from parallel spins. With the two compared states relaxed and with the full k-points, this state lies 46 meV per Ir below parallel spins. The list leaves out further states, from −6.2 up.", "This order drops a symmetry axis through the Ir ions, whose partly filled d level can then take a filling of its orbitals that parallel spins may have missed. So its difference from parallel spins may not be a coupling of the spins, and the order is in doubt.", "Without a U, the gap in r²SCAN of a compound with moments on an open d shell can be several times too narrow."]}}